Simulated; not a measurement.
{"formula": "Sc2In", "space_group": "P-62m", "property": "a calculation that gave no result", "of": {"calculation": "magnetocrystalline anisotropy", "settings": {"functional": "r2SCAN", "self-consistent": false}}, "method": {"name": "magnetocrystalline anisotropy, for the crystal as relaxed in r²SCAN", "program": "dft"}, "notes": ["The remaining notes are on the crystal's structure and ground state.", "r²SCAN can give a metal moments that are too large, or that the real one lacks, and can choose the wrong order."], "caution": "The crystal's structure or ground state is in some doubt; see the notes after the results.", "structure": {"cell": {"a": 8.343, "c": 3.529}, "sites": [["Sc", "3f", 0.3821, 0, 0], ["Sc", "3g", 0.7153, 0, 0.5], ["In", "1a", 0, 0, 0], ["In", "2d", "1/3", "2/3", 0.5]], "relaxed_in": "r²SCAN", "starting_structure": "a calculated one from the Alexandria database"}, "ground_state": {"method": "r²SCAN", "program": "dft", "energy_above_hull_meV_per_atom": 58, "magnetic_order": "ferromagnetic"}, "notes_on_the_results": {"notes": ["The anisotropy is not settled, since the spins' response to spin–orbit coupling could not be solved.", "The remaining notes are on the crystal's structure and ground state.", "The crystal lies 58 meV per atom above another structure of this formula, one from the Materials Project in space group P6_3/mmc."]}, "run_times": {"this_calculation": ["r²SCAN single point with force-theorem magnetic anisotropy, stopped by an error (9 atoms, 275 k-points, spin-polarised): 33 s on 16 vCPUs (AMD EPYC)."]}}